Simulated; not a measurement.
{"formula": "CsUPuO6", "space_group": "Imma", "property": "relaxed structure and formation energy", "method": {"name": "r²SCAN", "program": "dft", "known_error": "On compounds of Pa to Cm in our tests, with or without rVV10, it missed over 50 measured formation enthalpies by 0.07 to 0.08 eV per atom and 147 volumes by 2.2% on average."}, "notes": ["A learned potential took the relaxation's first steps, and DFT finished it. No distortion of lower symmetry was looked for, except any that an order of spins or orbitals brings, so the crystal may be unstable against one.", "The values with spin–orbit coupling rest on a further run, with no atom moved and the spins started along c. All the others leave it out. With Pa to Cm we haven't tested the coupling's effect on the formation energy against measurement, and it can differ much between functionals and between programs.", "The hull is built from a list of measured and predicted phases of these elements, in the same method. Most of those were relaxed by a learned potential and then loosely by DFT, which in a few left the potential's cell as it was.", "In our tests the cohesive energies of Th to Cm missed by up to 1 eV per atom.", "The density takes Pu's mass number as 244.", "A label such as O1 counts that element's sites, in the structure's order.", "The formation energy is relative to bcc Cs, α-U, distorted δ-Pu (not its usual form, antiferromagnetic in r²SCAN, unlike the real metal) and O₂ molecules.", "Our list of phases has no other structure of this formula, so none was compared.", "A partly filled 5f shell has several states in r²SCAN, and a calculation can end in one that is up to 0.1 eV per atom above the lowest, with another gap and another ranking of the magnetic orders.", "The moments on plutonium are the spins alone, without the orbital moment, which opposes the spin and is usually as large or larger. The real moments on plutonium, and their order, may be quite different, or they may vanish.", "Uranium and plutonium have no stable isotopes, so this crystal is radioactive.", "With spin–orbit coupling a gap in r²SCAN is usually too narrow, so it needn't be nearer the real one than the gap without.", "r²SCAN can choose the wrong magnetic order, or give one to a crystal that really has none."], "caution": "Some of these results are doubtful; see the notes after them.", "structure": {"cell": {"a": 7.794, "b": 7.978, "c": 11.164}, "sites": [["Cs", "4e", 0, 0.25, 0.6211], ["U", "4a", 0, 0, 0], ["Pu", "4c", 0.25, 0.25, 0.25], ["O", "4e", 0, 0.25, 0.3176], ["O", "4e", 0, 0.25, 0.9364], ["O", "16j", 0.188, 0.0574, 0.1227]], "relaxed_in": "r²SCAN", "before_relaxation": {"source": "a calculated one from the Alexandria database", "space_group": "Imma", "cell": {"a": 7.833, "b": 8.001, "c": 11.23}, "sites": [["Cs", "4e", 0, 0.25, 0.6221], ["U", "4a", 0, 0, 0], ["Pu", "4c", 0.25, 0.25, 0.25], ["O", "4e", 0, 0.25, 0.3157], ["O", "4e", 0, 0.25, 0.9362], ["O", "16j", 0.1882, 0.0582, 0.1227]]}}, "values": {"formation_energy_eV_per_atom": -3.026, "energy_above_hull_meV_per_atom": 33, "cohesive_energy_eV_per_atom": 5.96, "band_gap_eV": 1.17, "gap_is_direct": false, "least_direct_gap_eV": 1.19, "density_g_per_cm3": 6.8, "volume_Å3_per_atom": 19.28, "magnetic_order": "ferromagnetic", "kind_of_order_is_decided_in_this_method": false, "net_moment_μB_per_formula_unit": 3.0, "formation_energy_with_spin_orbit_eV_per_atom": -3.094, "band_gap_with_spin_orbit_eV": 1.0, "dimensions_of_bonding": 3, "is_polar": false, "nearest_neighbours_Å": {"U–O": 2.06, "Pu–O": 2.09, "Cs–O": 3.39}, "neighbours": {"Cs": "18 O (6 at 3.39 to 3.52 and 12 at 3.95 to 4.05 Å)", "U": "6 O (4 at 2.06 and 2 at 2.12 Å) [UO₆ octahedron]", "Pu": "6 O (2 at 2.09 and 4 at 2.15 Å) [PuO₆ octahedron]", "O1": "2 Pu at 2.09 Å (138° apart) and 1 Cs at 3.39 Å", "O2": "2 U at 2.12 Å (141° apart) and 3 Cs (1 at 3.52 and 2 at 3.95 Å)", "O3": "1 U at 2.06 Å, 1 Pu at 2.15 Å and 3 Cs (1 at 3.45, 1 at 3.96 and 1 at 4.04 Å)"}, "shortest_distances_of_other_pairs_Å": {"Pu–Pu": 3.9, "U–Pu": 3.95, "U–U": 3.99}, "lowest_mixture_of_other_formulas": [{"formula": "Cs4U5O17", "space_group": "Pbcn", "share_of_atoms": 0.578, "formation_energy_eV_per_atom": -3.082}, {"formula": "PuO2", "space_group": "Fm-3m", "share_of_atoms": 0.267, "formation_energy_eV_per_atom": -3.581, "structure_is_from": "the Materials Project"}, {"formula": "CsPuO4", "space_group": "P2_1/c", "share_of_atoms": 0.133, "formation_energy_eV_per_atom": -2.418, "structure_is_by_analogy": true}, {"formula": "O2", "space_group": "C2/m", "share_of_atoms": 0.022, "formation_energy_eV_per_atom": -0.028, "structure_is_from": "the Materials Project"}], "energy_above_that_mixture_meV_per_atom": 33}, "notes_on_the_results": {"notes": ["Through its 6 O, U shares corners with 2 U (U–O–U 141°) and 4 Pu. Through its 6 O, Pu shares corners with 4 U and 2 Pu (Pu–O–Pu 138°). That count leaves out Cs.", "The magnetic order is undecided, since the lowest states are too close to rank with confidence.", "The gap depends on the order: in r²SCAN and on the same k-points, another state, with opposed spins and no net moment, has a gap that is 0.06 eV wider.", "A distortion to a lower symmetry shifts atoms by up to 0.10 Å, which is averaged out in the structure that is given. Before that averaging, Pu has 6 O (2 at 2.09, 2 at 2.10 and 2 at 2.19 Å).", "The band gap is indirect, from the zone-boundary point k = (0, 0.5, 0.5) to Γ. Both edges of the gap belong to the majority spin. The least direct gap within one spin lies at the zone-boundary point k = (0, 0.5, 0.5). r²SCAN puts the filled 5f levels of plutonium too high and the empty ones too low, so the real gap may be much wider than r²SCAN's, as it was by 1.5 to 2 eV in our tests of three dioxides. Here k is in the reciprocal axes of the conventional cell.", "Spin–orbit coupling changes the gap by at most a third, and on average narrows the direct gaps by under a third of the least one, so the bands are taken not to be inverted by it."]}, "run_times": {"relaxation_and_ground_state": ["The learned potential PET-OMat, first guess at the structure, which DFT may not use (18 atoms): 11 s on 4 vCPUs (AMD EPYC).", "r²SCAN single point, 5 runs (18 atoms): from 57 s (48 k-points, light settings) to 2.1 min (48 k-points, spin-polarised, light settings) on 4 vCPUs (Intel Xeon), summing to 8.7 min.", "r²SCAN single point, 21 runs (spin-polarised): from 15 s (18 atoms, 48 k-points, light settings) to 13 min (36 atoms, 32 k-points, light settings) on 16 vCPUs, summing to 46 min.", "r²SCAN relaxation, 2 runs (spin-polarised): 64 s (18 atoms, 72 k-points, 6 steps) and 5.1 min (36 atoms, 15 k-points, 12 steps) on 16 vCPUs.", "r²SCAN single point with band energies, 3 runs (18 atoms, spin-polarised): from 19 s (16 k-points, bands at 13 k-points) to 52 s (120 k-points, bands at 27 k-points) on 16 vCPUs (AMD EPYC), summing to 2.0 min.", "r²SCAN+SOC single point with band energies, 2 runs (18 atoms, 16 k-points): 91 s (bands at 13 k-points) and 29 min (with a search for the band edges over many further k-points) on 16 vCPUs.", "Together these used 23 vCPU-hours."]}}